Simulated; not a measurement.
{"formula": "YPS4", "space_group": "I4_1/acd", "property": "point defect", "of": {"defect": "interstitial H"}, "method": {"name": "r²SCAN supercell at one k-point, searched from several starting structures in PBEsol, corrected for its size, and set against HSE06's band edges", "program": "VASP 6.6.1, with our DFT code for the band edges and the permittivity, and pydefect 0.10.1 for the correction", "known_error": "Hydrogen's levels were 0.07 eV from measured ones on average in eight semiconductors, though in wide gaps it came out deep where a shallow state is also seen; formation energies were 0.5 eV off for Schottky and Frenkel pairs, nearly all in halides, and a like calculation of neutral oxygen vacancies was 0.8 eV off."}, "notes": ["Charges from +1 to −1 were calculated, in a supercell of 48 atoms whose images lie 10.7 Å apart. There, at one mean-value k-point, away from Γ, VASP relaxed twelve defect structures with PBEsol, and then, with r²SCAN, the best at each charge that the defect held. A relaxation stops, often at its first step in the second functional, once it is predicted to gain under 4 meV more in the first or 8 meV in the second, and that gain is counted. One that runs out of steps may have up to 50 meV left. The size correction (after Kumagai and Oba) uses a static permittivity of 10.3 to 11.8 by axis.", "Only its likeliest places were calculated, so a lower one may have been missed. Only the nearest neighbours are listed, so longer bonds may be left out. HSE06 often makes so wide a gap too narrow, by a few tenths of an eV or, in the widest, by over 2 eV, so levels may lie further from one edge or both than is given, and one just inside the true gap may be missed. The edges' error also passes into the formation energies of charged states, and of those with a shallow or localised carrier.", "The remaining notes are on the crystal's structure and ground state.", "The gap in r²SCAN is typically 20 to 30% too narrow, by our tests."], "caution": "The crystal's structure or ground state is in some doubt; see the notes after the results.", "values": {"host_band_gap_eV": 3.21, "stable_charges": [1, -1], "transition_levels": [{"charges": "+1/-1", "above_valence_band_eV": 2.18, "below_conduction_band_eV": 1.03}], "formation_energy_with_fermi_level_at_valence_band_top_eV": {"+1": -0.35, "0": 2.05, "-1": 4.02}, "formation_energy_with_fermi_level_in_mid_gap_eV": 1.26, "growth_for_these_energies": {"favours_the_defect": "most", "chemical_potentials_from_elements_at_0_K_eV": {"H": -0.71}, "in_equilibrium_with": ["H₂ gas at 1000 K and 1 bar"]}, "capture_of_a_carrier": {"charge_before": -1, "captures": "hole", "zero_phonon_line_eV": 1.97, "relaxation_energy_eV": 1.17, "mean_phonon_energy_meV": null, "huang_rhys_factor": null, "classical_barrier_to_nonradiative_capture_eV": null, "emission_peak_if_radiative_eV": 0.8, "emission_width_at_300_K_eV": 0.61}}, "structure": {"origin_choice": 2, "cell": {"a": 10.74, "c": 19.095}, "sites": [["Y", "8a", 0, 0.25, 0.375], ["Y", "8b", 0, 0.25, 0.125], ["P", "16e", 0.0377, 0, 0.25], ["S", "32g", 0.0661, 0.0043, 0.8391], ["S", "32g", 0.0882, 0.1133, 0.0034]], "relaxed_in": "r²SCAN", "starting_structure": "a measured one from the Crystallography Open Database"}, "ground_state": {"method": "r²SCAN", "program": "our DFT code", "energy_above_hull_meV_per_atom": 0, "magnetic_order": "none"}, "notes_on_the_results": {"notes": ["Aligned by the mean electrostatic potential, HSE06's valence-band top lies 0.41 eV below r²SCAN's, and its conduction-band bottom 0.23 eV above r²SCAN's, whose gap is 2.57 eV with the supercell's settings. Unless it is said below, a deep level stays put while those edges move, so its depth changes by that edge's shift.", "The level (+1/−1) takes more than one electron at once (negative U), and there the charge 0 lies 0.21 eV higher.", "At a charge of +1, it has 1 S at 1.40 Å. At a charge of −1, it has 1 P at 1.38 Å.", "At a charge of −1 the defect can capture a hole from the valence-band top, which frees 1.97 eV. The atoms then rearrange, by 11.0 amu^½ Å in mass-weighted distance, and give 1.17 eV to phonons, so the emission peaks at 0.80 eV. Of that relaxation, 0.11 eV is the correction for the cell's size, mostly for the ions' polarisation beyond it. The motion and its forces are only those within the cell. An atom moves by 1.5 Å or more, so that distance is too long if a like site lies nearer. By the forces that set off that motion, the phonons' mean energy is 28 meV, and so the Huang–Rhys factor is 41. That makes the band 0.43 eV wide at half its height in the cold, and 0.61 eV at 300 K. The two states' parabolas cross 0.14 eV up, which is the classical barrier to capture without light. Any error in HSE06's gap passes into these energies. This capture is at the level (0/−1), 1.97 eV above the valence-band top and 1.24 eV below the conduction-band bottom. That isn't among the levels above, since the state at a charge of 0 misses being stable by 0.21 eV where it comes nearest. In that state, with one unpaired electron and 72% of the atoms' spin on one P and two S, it has 1 S at 1.34 Å. One pair of parabolas doesn't describe so long a move, so the phonons' energy, the Huang–Rhys factor and the barrier can't be trusted. The hole is taken from its band's edge, though by this method it first traps itself in this crystal, by 0.20 eV, which would lower the zero-phonon line by as much. In our tests in GaN, this method's emission peaks were 0.15 to 0.9 eV too low.", "H₂ is taken as no richer than at 1000 K and 1 bar, and all else is at 0 K. Steam and hydrogen's other gaseous compounds are counted only as solids at 0 K, so in a crystal that hydrogen reduces easily the true formation energy is higher. With the Fermi level less than 0.35 eV above the valence-band top its energy is below zero, so it would form until it had pushed the Fermi level back.", "The remaining notes are on the crystal's structure and ground state.", "Only estimates put some other structures of this formula higher, so one may still be lower. They rest on stored DFT results in our DFT code's r²SCAN+rVV10, shifted by a fit to the scale of our DFT code's r²SCAN. Only the shift depends on structures that a learned potential relaxed."]}, "run_times": {"this_property": ["Our DFT code, r²SCAN single point (48 atoms, 16 k-points): 24 s on 4 vCPUs (Intel Xeon).", "Our DFT code, HSE06 single point with band energies (48 atoms, 2×2×2 k-mesh, bands at 2 k-points): 3.5 min on 32 vCPUs (Intel Xeon).", "Our DFT code, r²SCAN single point with band energies (48 atoms, 16 k-points, bands at 4 k-points): 15 s on 16 vCPUs (Intel Xeon).", "Our DFT code, r²SCAN DFPT Γ-point phonons, permittivity and Born charges with their ground state (48 atoms, 16 k-points, further k-points of its own for the field's response): 2.5 min on 16 vCPUs (AMD EPYC).", "pydefect, finite-size charge corrections, 13 runs: 2 to 3 s each on 4 vCPUs, summing to 34 s.", "Its runs, timed or not, include those on the perfect crystal, and any on an element, but not those behind its hull of competing phases."]}}